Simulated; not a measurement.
{"series": "Capture at the (-2/-3) level of Si_Al in α-Al₂O₃, alone and with a neighbouring defect", "what_changes": "the neighbour", "about": "These values are gathered from the members' own records, and the series may have further members that aren't given here. A pair of members is compared in the methods that have both. The methods disagree on it if two put it in opposite orders, each by more than any stated margin, and it's otherwise too close to tell if one is within that margin. Signs are counted likewise. A percentage is null where the mean size is within the margin. Agreement between methods doesn't show that they're right.", "quantities": [{"quantity": "the level above the valence band, in eV", "methods_and_checks": ["DFT, in supercells of 120 to 224 sites, with the screened hybrid HSE06, r²SCAN with 1/ε∞ of exact exchange (DD-r²SCAN), the middle-range hybrid HISS and plain r²SCAN. Each has its own band edges and its own curves, along the line between the two charges' minima. A small v is a vacancy. HSE06's levels passed their lab check, missing 55 measured ones, mostly in Si, Ge and GaN, by 0.13 eV on average (10% of the gap), while HISS's and r²SCAN's failed it. HSE06's differences within a host missed by 0.14 eV, nearly their own mean size, its only three in oxides were about 0.4 eV too shallow, and no gate oxide or silicon nitride was checked."], "members": [{"member": "Si_Al", "note": "Its own record has further notes. It's outside the gap in r²SCAN.", "HSE06": 7.85, "DD-r²SCAN": 8.98, "HISS": 8.49, "r²SCAN": 7.23}, {"member": "Si_Al–v_O", "note": "Its own record has further notes. The search for starts, in HSE06 or r²SCAN, met a state well under its own lowest Si_Al–v_O(-3), at this charge or another, in which the host had rearranged further or another defect had formed. That state wasn't taken as a start.", "HSE06": 7.43, "DD-r²SCAN": 8.69, "HISS": 8.23, "r²SCAN": 6.75}, {"member": "Ca_Al–Si_Al", "note": "-3 is never the stable charge. Its own record has further notes. In Ca_Al–Si_Al(-2), Si has left its site. It's outside the gap in r²SCAN.", "HSE06": 8.02, "DD-r²SCAN": 9.04, "HISS": 8.72, "r²SCAN": 7.17}, {"member": "Ga_Al–Si_Al", "note": "-2 is never the stable charge. Its own record has further notes. In Ga_Al–Si_Al(-2), Si has left its site. In Ga_Al–Si_Al(-3), Si has left its site.", "HSE06": 6.89, "DD-r²SCAN": 7.98, "HISS": 7.49, "r²SCAN": 6.14}, {"member": "Si_Al–Y_Al", "note": "-2 is never the stable charge. Its own record has further notes. In Si_Al–Y_Al(-2), Si has left its site.", "HSE06": 7.29, "DD-r²SCAN": 8.49, "HISS": 7.99, "r²SCAN": 6.64}, {"member": "La_Al–Si_Al", "note": "-2 is never the stable charge. Its own record has further notes. In La_Al–Si_Al(-2), Si has left its site.", "HSE06": 7.33, "DD-r²SCAN": 8.52, "HISS": 8.02, "r²SCAN": 6.67}], "agreement": {"margin": 0.03, "all methods": {"on_each_member's_sign": {"agree": 6, "disagree": 0}, "on_each_pair's_order": {"agree": 13, "disagree": 1, "too_close_to_tell": 1}}, "DD-r²SCAN against HSE06": {"on_each_member's_sign": {"agree": 6, "disagree": 0}, "on_each_pair's_order": {"agree": 14, "disagree": 0, "too_close_to_tell": 1}, "mean_difference": 1.15, "mean_absolute_difference_as_percent_of_the_mean_size": 15.4, "mean_absolute_difference_in_changes_between_members_as_percent_of_their_mean_size": 21.4}, "HISS against HSE06": {"on_each_member's_sign": {"agree": 6, "disagree": 0}, "on_each_pair's_order": {"agree": 14, "disagree": 0, "too_close_to_tell": 1}, "mean_difference": 0.688, "mean_absolute_difference_as_percent_of_the_mean_size": 9.2, "mean_absolute_difference_in_changes_between_members_as_percent_of_their_mean_size": 16.0}, "r²SCAN against HSE06": {"on_each_member's_sign": {"agree": 6, "disagree": 0}, "on_each_pair's_order": {"agree": 13, "disagree": 1, "too_close_to_tell": 1}, "mean_difference": -0.702, "mean_absolute_difference_as_percent_of_the_mean_size": 9.4, "mean_absolute_difference_in_changes_between_members_as_percent_of_their_mean_size": 19.8}}}, {"quantity": "the mean of the two charges' relaxation energies, in eV", "methods_and_checks": ["DFT, in supercells of 120 to 224 sites, with the screened hybrid HSE06, r²SCAN with 1/ε∞ of exact exchange (DD-r²SCAN), the middle-range hybrid HISS and plain r²SCAN. Each has its own band edges and its own curves, along the line between the two charges' minima. A small v is a vacancy. These missed their lab check: 20 in HSE06, mostly in GaN, were too large by 0.17 eV on average (53% of their mean), as an offset and not a factor, though changes within a host were good to 28%."], "members": [{"member": "Si_Al", "note": "Its own record has further notes. r²SCAN's rests on an extended curve.", "HSE06": 2.1, "DD-r²SCAN": 2.35, "HISS": 2.36, "r²SCAN": 2.07}, {"member": "Si_Al–v_O", "note": "Its own record has further notes.", "HSE06": 1.45, "DD-r²SCAN": 1.57, "HISS": 1.58, "r²SCAN": 1.43}, {"member": "Ca_Al–Si_Al", "note": "-3 is never the stable charge. Its own record has further notes. In Ca_Al–Si_Al(-2), Si has left its site. HSE06's, DD-r²SCAN's, HISS's and r²SCAN's rest on an extended curve.", "HSE06": 2.46, "DD-r²SCAN": 2.72, "HISS": 2.75, "r²SCAN": 2.37}, {"member": "Ga_Al–Si_Al", "note": "-2 is never the stable charge. Its own record has further notes. In Ga_Al–Si_Al(-2), Si has left its site. In Ga_Al–Si_Al(-3), Si has left its site.", "HSE06": 1.67, "DD-r²SCAN": 1.86, "HISS": 1.88, "r²SCAN": 1.57}, {"member": "Si_Al–Y_Al", "note": "-2 is never the stable charge. Its own record has further notes. In Si_Al–Y_Al(-2), Si has left its site.", "HSE06": 1.58, "DD-r²SCAN": 1.74, "HISS": 1.75, "r²SCAN": 1.54}, {"member": "La_Al–Si_Al", "note": "-2 is never the stable charge. Its own record has further notes. In La_Al–Si_Al(-2), Si has left its site.", "HSE06": 1.5, "DD-r²SCAN": 1.64, "HISS": 1.65, "r²SCAN": 1.46}], "agreement": {"margin": 0.03, "all methods": {"on_each_member's_sign": {"agree": 6, "disagree": 0}, "on_each_pair's_order": {"agree": 13, "disagree": 0, "too_close_to_tell": 2}}, "DD-r²SCAN against HSE06": {"on_each_member's_sign": {"agree": 6, "disagree": 0}, "on_each_pair's_order": {"agree": 15, "disagree": 0}, "mean_difference": 0.187, "mean_absolute_difference_as_percent_of_the_mean_size": 10.4, "mean_absolute_difference_in_changes_between_members_as_percent_of_their_mean_size": 15.3}, "HISS against HSE06": {"on_each_member's_sign": {"agree": 6, "disagree": 0}, "on_each_pair's_order": {"agree": 15, "disagree": 0}, "mean_difference": 0.202, "mean_absolute_difference_as_percent_of_the_mean_size": 11.2, "mean_absolute_difference_in_changes_between_members_as_percent_of_their_mean_size": 16.9}, "r²SCAN against HSE06": {"on_each_member's_sign": {"agree": 6, "disagree": 0}, "on_each_pair's_order": {"agree": 13, "disagree": 0, "too_close_to_tell": 2}, "mean_difference": -0.0533, "mean_absolute_difference_as_percent_of_the_mean_size": 3.0, "mean_absolute_difference_in_changes_between_members_as_percent_of_their_mean_size": 8.4}}}, {"quantity": "the classical barrier to capturing an electron, in eV, where the level is in the gap and the curves give one under 2.5", "methods_and_checks": ["DFT, in supercells of 120 to 224 sites, with the screened hybrid HSE06, r²SCAN with 1/ε∞ of exact exchange (DD-r²SCAN), the middle-range hybrid HISS and plain r²SCAN. Each has its own band edges and its own curves, along the line between the two charges' minima. A small v is a vacancy. These missed their lab check: half of 16 in HSE06 were 0.12 to 2.3 eV where the measured activation energy is under 0.09, so a high one doesn't show that the real capture is slow."], "members": [{"member": "Si_Al", "note": "Its own record has further notes."}, {"member": "Si_Al–v_O", "note": "Its own record has further notes.", "DD-r²SCAN": 0.0, "HISS": 0.02}, {"member": "Ca_Al–Si_Al", "note": "-3 is never the stable charge. Its own record has further notes. In Ca_Al–Si_Al(-2), Si has left its site."}, {"member": "Ga_Al–Si_Al", "note": "-2 is never the stable charge. Its own record has further notes. In Ga_Al–Si_Al(-2), Si has left its site. In Ga_Al–Si_Al(-3), Si has left its site.", "HSE06": 0.04, "DD-r²SCAN": 0.02, "HISS": 0.0, "r²SCAN": 0.06}, {"member": "Si_Al–Y_Al", "note": "-2 is never the stable charge. Its own record has further notes. In Si_Al–Y_Al(-2), Si has left its site.", "DD-r²SCAN": 0.01, "HISS": 0.02}, {"member": "La_Al–Si_Al", "note": "-2 is never the stable charge. Its own record has further notes. In La_Al–Si_Al(-2), Si has left its site.", "DD-r²SCAN": 0.0, "HISS": 0.02}]}]}